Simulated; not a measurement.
{"formula": "Nb3O7F", "space_group": "Cmmm", "property": "refractive index and optical absorption", "method": {"name": "r²SCAN by independent particles, moved to HSE06's gap, without excitons, local fields, phonons or spin–orbit coupling", "program": "dft", "known_error": "In our tests on 54 crystals with direct gaps over 1.2 eV, it missed the refractive index measured below the gap by 3% on average, while Abbe numbers were about a quarter too high, and absorption near the edge was often only half the measured."}, "notes": ["The onsets share the error of HSE06's gap. In our tests on 25 oxides of early transition metals to which it gave 2 to 4 eV, HSE06 missed the measured gap, mostly an edge of absorption, by 0.4 eV on average, and was usually too wide.", "Coordinates of k are in the reciprocal axes of the conventional cell.", "The remaining notes are on the crystal's structure and ground state.", "The gap in r²SCAN is typically 20 to 30% too narrow, by our tests."], "caution": "The crystal's structure or ground state is in some doubt; see the notes after the results.", "structure": {"cell": {"a": 6.457, "b": 10.72, "c": 3.84}, "sites": [["Nb", "2a", 0, 0, 0], ["Nb", "4i", 0, 0.3017, 0], ["O", "2d", 0, 0, 0.5], ["O", "4j", 0, 0.315, 0.5], ["O", "8p", 0.1911, 0.1462, 0], ["F", "2b", 0.5, 0, 0]], "relaxed_in": "r²SCAN", "starting_structure": "a calculated one from the Materials Project"}, "values": {"refractive_index_at_long_wavelengths": 2.33, "electronic_permittivity": 5.42, "refractive_index_at_589_nm": 2.44, "refractive_index_at_589_nm_by_polarisation": {"along a": 2.24, "along b": 2.24, "along c": 2.79}, "birefringence_at_long_wavelengths": 0.445, "birefringence_at_589_nm": 0.548, "abbe_number": 16, "onset_of_direct_absorption_at_1_per_μm_eV": 3.73, "onset_above_band_gap_eV": 0.77, "onset_of_direct_absorption_at_10_per_μm_eV": 3.97, "direct_absorption_at_589_nm_per_μm": 0, "efficiency_of_an_ideal_solar_cell_0.5_μm_thick_by_direct_absorption_percent": 0.4}, "ground_state": {"method": "r²SCAN", "program": "dft", "energy_above_hull_meV_per_atom": 16, "magnetic_order": "none"}, "notes_on_the_results": {"notes": ["Every transition is moved up by 0.90 eV, which makes the least direct gap 3.70 eV, as in HSE06. The band gap in HSE06 is 2.97 eV, and without phonons nothing is absorbed between the two.", "The transition across r²SCAN's least direct gap, at the zone-boundary point k = (0.5, 0.5, 0), is weak: its Kane energy 2|p|²/m is 0.71 eV, as a mean over polarisations (0.00 along a, 0.00 along b and 2.1 along c). The first transition at that point whose mean Kane energy is 1 eV or more lies 0.31 eV higher.", "Some polarisation reaches 1 per μm at 3.71 eV, and at 3.80 eV all of them do, a spread of 0.09 eV. By axis, it is first reached at 3.79 eV along a, 3.80 eV along b and 3.71 eV along c.", "Up to 11 eV, the mean ε₂, smoothed by 0.1 eV, has peaks of 6.8 at 5.4 eV, 6.5 at 6.5 eV and 6.1 at 9.7 eV.", "Sunlight (AM1.5G) offers 2.1 mA/cm² above the band gap of 2.97 eV, of which a film 500 nm thick on a mirror, with no reflection at its front, absorbs 0.1 by direct transitions. With only the radiative loss of a perfect absorber with that gap, a film's efficiency would be 0.4%. With so indirect a gap a real film also absorbs with a phonon's help, as silicon does, and could be far more efficient.", "The remaining notes are on the crystal's structure and ground state.", "Another structure of this formula, one built by analogy with a form of Np₃O₇F, in space group Cm, lies 15 meV per atom below the crystal."]}, "run_times": {"this_property": ["HSE06 single point with band energies (11 atoms, 90 k-points, bands at 5 k-points): 13 s on 16 vCPUs (AMD EPYC).", "r²SCAN single point with independent-particle optics (11 atoms, 120 k-points, 60-point k-mesh for the optics, 90 bands, k·p interpolation between the k-points): 34 s on 4 vCPUs (AMD EPYC).", "r²SCAN single point with independent-particle optics (11 atoms, 120 k-points, 1 k-point for the optics, 33 empty bands): 11 s on 4 vCPUs (AMD EPYC).", "Together these used 6.5 vCPU-minutes."]}}